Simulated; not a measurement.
{"formula": "BaSrMgP2", "space_group": "Cmc2_1", "property": "effective masses", "method": {"name": "r²SCAN+rVV10 without spin–orbit coupling or phonons, as the bare bands' conductivity masses, averaged over each edge's carriers at 300 K", "program": "The DFT code and BoltzTraP2 26.3.1", "known_error": "In our tests against HSE06 with spin–orbit coupling, r²SCAN's mean masses were 8% off for the electrons of 12 semiconductors and 13% off for the holes of nine, which were mostly too light."}, "notes": ["A carrier's mass is the harmonic mean over directions.", "The distance to the next band is the least at one k-point, among the states within 0.1 eV of the edge.", "Coordinates of k are in the reciprocal axes of the conventional cell.", "The remaining notes are on the crystal's structure and ground state.", "The gap in r²SCAN+rVV10 is typically 20 to 30% too narrow, by our tests."], "structure": {"cell": {"a": 4.42, "b": 17.107, "c": 7.478}, "sites": [["Ba", "4a", 0, 0.203, 0], ["Sr", "4a", 0, 0.0341, 0.3181], ["Mg", "4a", 0, 0.4084, 0.1675], ["P", "4a", 0, 0.1631, 0.5862], ["P", "4a", 0, 0.445, 0.5211]], "relaxed_in": "r²SCAN+rVV10", "starting_structure": "a calculated one from the Open Quantum Materials Database"}, "values": {"electron_mass_mₑ": 0.4, "electron_masses_by_direction_mₑ": {"along a": 0.2, "along c": 0.74, "along b": 0.91}, "electron_density_of_states_mass_mₑ": 0.49, "effective_density_of_conduction_states_at_300_K_per_cm3": 8.7e+18, "conduction_bottom_at": "zone-boundary point k = (0, 1, 0)", "distance_to_the_next_conduction_band_eV": 0.93, "hole_mass_mₑ": 0.8, "hole_masses_by_direction_mₑ": {"along c": 0.65, "along a": 0.66, "along b": 1.4}, "hole_density_of_states_mass_mₑ": 1.1, "effective_density_of_valence_states_at_300_K_per_cm3": 2.9e+19, "valence_top_at": "Γ", "distance_to_the_next_valence_band_eV": 0.0}, "ground_state": {"method": "r²SCAN+rVV10", "program": "dft", "energy_above_hull_meV_per_atom": 0, "magnetic_order": "none"}, "run_times": {"this_property": ["r²SCAN+rVV10 single point with band energies, 2 runs (10 atoms, 45 k-points): 10 s (bands at 1 k-point) and 16 s (bands at 42 k-points) on 4 vCPUs (AMD EPYC).", "r²SCAN+rVV10 single point with band energies, 5 runs (10 atoms, 45 k-points): from 13 s (bands at 247 k-points) to 15 s (bands at 320 k-points) on 16 vCPUs, summing to 70 s.", "BoltzTraP2, band interpolation and Boltzmann transport (10 atoms, 5 bands, 552 irreducible k-points): 24 s on 4 vCPUs (AMD EPYC).", "Together these used 22 vCPU-minutes."]}}